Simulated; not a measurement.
{"formula": "Y3Ga3AlGe2", "space_group": "P-62m", "property": "plasma frequency and Fermi velocity", "method": {"name": "r²SCAN", "program": "The DFT code and BoltzTraP2 26.3.1", "known_error": "In our tests on 28 metals, its plasma frequencies missed the measured ones by 13% in the median and were mostly too high, most of all in the magnets Fe and FeSn, at 1.7 and 2.6 times the measured."}, "notes": ["BoltzTraP2 interpolated the bands from 629 irreducible k-points. The sums over the Fermi surface are at 300 K, without spin–orbit coupling. The plasma frequency is Drude's, unscreened. All electrons are taken to have one mean free path λ, which isn't calculated. Correlations that make electrons heavier are left out."], "structure": {"cell": {"a": 7.163, "c": 4.109}, "sites": [["Y", "3f", 0.4042, 0, 0], ["Ga", "3g", 0.7541, 0, 0.5], ["Al", "1a", 0, 0, 0], ["Ge", "2d", "1/3", "2/3", 0.5]], "relaxed_in": "r²SCAN", "starting_structure": "a calculated one from the Alexandria database"}, "values": {"plasma_frequency_eV": 2.36, "rms_fermi_velocity_1e5_m_per_s": 3.66, "resistivity_times_mean_free_path_1e-16_ohm_m2": 36.7, "lowest_plasma_frequency_eV": 2.34, "highest_plasma_frequency_eV": 2.4, "resistivity_times_mean_free_path_along_best_axis_1e-16_ohm_m2": 36.1, "resistivity_times_mean_free_path_along_worst_axis_1e-16_ohm_m2": 37.1}, "ground_state": {"method": "r²SCAN", "program": "dft", "energy_above_hull_meV_per_atom": 120, "magnetic_order": "none"}, "notes_on_the_results": {"notes": ["The plasma frequency is 2.34 eV in the ab plane and 2.40 along c, with a root mean square of 2.36. On their own k-mesh, these sums have 0.32 states per eV and atom at the Fermi level.", "The resistivity times λ is 37.1 × 10⁻¹⁶ Ω m² in the ab plane and 36.1 along c, with a harmonic mean of 36.7."]}, "run_times": {"this_property": ["r²SCAN single point with band energies, 2 runs (9 atoms, 360 k-points): 19 s (bands at 48 k-points) and 29 s (bands at 108 k-points) on 4 vCPUs (AMD EPYC).", "r²SCAN single point with band energies, 5 runs (9 atoms, 360 k-points): from 10 s (bands at 252 k-points) to 21 s (bands at 629 k-points) on 16 vCPUs (AMD EPYC), summing to 75 s.", "BoltzTraP2, band interpolation and Boltzmann transport, 4 runs (9 atoms, 6 bands): from 4 s (48 irreducible k-points) to 9 s (629 irreducible k-points) on 4 vCPUs (AMD EPYC), summing to 25 s.", "Together these used 25 vCPU-minutes."]}}